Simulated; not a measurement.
{"film": "amorphous silicon oxycarbide with 9% C and no H", "guest": "Sr", "method": "Plane-wave PAW DFT in our DFT code, at Γ, in fixed periodic cells with one added atom of the guest. Many starts were proposed by a learned potential, and r²SCAN found every structure here, with a cutoff of 330 eV, coarse grids and a held total spin. Energies are single points at those structures, with a free spin and the program's search for lower electronic states, in r²SCAN, r²SCAN+rVV10 and PBEsol at 570 eV, and in HSE06 and DD-PBE0 at 510 eV. (The cutoffs are smooth, and the program's warnings quote their upper ends, 10% higher.) Another method may prefer another site, spin or path than r²SCAN's. DD-PBE0 is PBE0 with 1/ε∞ of exact exchange, here 0.39. A full shell with a wide gap was tested for a magnetic state only in r²SCAN. There is no spin–orbit coupling, and no thermal or zero-point term. A cell's highest filled and lowest empty Kohn–Sham levels are given where they lie at the guest, shifted for its images, which can put them outside the gap.", "cells": "The film is modelled by 5 periodic cells, with no surface, which were chosen from 12 for a low energy and a wide gap. Each was built from chosen groups, with no dangling bond, by Wooten, Winer and Weaire's bond switching on our own rough springs, at a chosen 2.3 g/cm³, so its chemistry is assumed, and a deposited film has more defects. The learned potential PET-MAD-S 1.6 then relaxed each, with or without a brief anneal, and kept whichever of 50 or more local disturbances lowered it, and r²SCAN+rVV10 relaxed it to zero stress. This record uses 3 of them.", "check_against_measurements": "We found no measured energy of solution or charge level to check these against. Ten ions' bonds in silica, two silicate glasses and As₂Se₃ were a mean of 3.7% from those in X-ray absorption, and mostly too long, which missed our mark of 3%. The measured ions have compensating charges nearby, which these lack, and six are in a glass of another composition.", "known_errors": "Cells scatter by a median 0.14 eV, and in 10 trials another seed's first search moved the stablest energy by a mean of 0.15 eV (each about 6% of a typical one), and at worst by 0.65 eV. In cells four times as large, 9 energies at charge +1 moved by a mean of 0.02 eV (about 1%), 16 at +2 by 0.10 eV (2%), and 10 at higher charges by 0.25 eV (5%), and at worst by 0.53 eV. About a tenth of charged sites have a potential that is centred away from the guest, and can be further off. VASP's r²SCAN, at the same structures, differed from 21 energies of solution by a mean of 0.04 eV (1.5%). A search twice as hard found a site over 0.1 eV lower for 16 of 81 charges, and ended that much higher for 3. Real films have rarer and deeper sites, and other defects, than a few small cells do, and their density may differ.", "film_alone": {"atoms_in_a_cell": {"Si": 42, "C": 10, "O": 64}, "density_g_per_cm3": 2.38, "r²SCAN_permittivity_at_Γ_as_a_median_of_three_cells": {"static": 4.67, "optical": 2.57}, "gap_at_Γ_eV": {"r²SCAN": 5.34, "r²SCAN+rVV10": 5.29, "PBEsol": 4.69, "HSE06": 6.15, "DD-PBE0": 8.11}}, "definitions": "An energy of solution is that of moving one atom from its own crystal (fcc Sr, relaxed in each semilocal method on a dense mesh), or from the vacuum, to the lowest site found in a cell. Any electrons go to or from the middle of that method's gap. A real contact sets another Fermi level, and each eV higher adds the charge × 1 eV, so a negative energy needn't mean that the metal dissolves. A charge is the whole cell's, and needn't be the guest's oxidation state. Its images are corrected by Kumagai and Oba's scheme. Charges from 0 to +2 were tried. A learned potential relaxed over 100 starts in a cell, in its voids and its bonds, and at each charge r²SCAN relaxed the lowest few and some others. The guest replaces no atom, so a slow reaction with the film could end lower. A charge has values only if r²SCAN leaves no loose electron, hole or spin in the film in at least half of the cells, though the film's own bonds may take up or give a pair of electrons. A level under 0 or over the gap lies in a band. Two of the film's atoms count as bonded up to 0.33 Å over their covalent radii's sum, unless both are Si, Ge, B or P and they share two or more N, O or C neighbours. A bond is listed as broken or made only if their distance also changes by over 0.5 Å, and a metal's contacts with metals, Si or Ge aren't listed.", "stablest_charge_at_mid-gap": {"r²SCAN": "+2", "r²SCAN+rVV10": "+2", "PBEsol": "+2", "HSE06": "+2", "DD-PBE0": "+2"}, "its_mean_energy_of_solution_eV": {"from_its_crystal": {"r²SCAN": -2.42, "r²SCAN+rVV10": -2.67, "PBEsol": -2.35}, "from_the_free_atom": {"r²SCAN": -4.25, "r²SCAN+rVV10": -4.64, "PBEsol": -4.16, "HSE06": -4.06, "DD-PBE0": -4.36}}, "mean_charge_levels_over_the_valence_edge_eV": {"r²SCAN": {"+2/0": 2.97}, "r²SCAN+rVV10": {"+2/0": 2.99}, "PBEsol": {"+2/0": 2.74}, "HSE06": {"+2/0": 3.54}, "DD-PBE0": {"+2/0": 4.68}}, "methods_agree_on": {"the_stablest_charge": true, "the_sign_from_its_crystal": true, "the_sign_from_the_free_atom": true}, "by_charge": {"0": {"mean_from_its_crystal_eV": {"r²SCAN": -1.83, "r²SCAN+rVV10": -1.97, "PBEsol": -1.56}, "mean_from_the_free_atom_eV": {"r²SCAN": -3.66, "r²SCAN+rVV10": -3.95, "PBEsol": -3.38, "HSE06": -3.14, "DD-PBE0": -3.11}, "r²SCAN_lowest_sites": {"cell 1": {"from_its_crystal_eV": -1.71, "film's_bonds_changed": {"broken": {"Si–O": 2}, "made": {"Si–Si": 1}}, "neighbours_Å": "O 2.21, O 2.23, O 2.58", "guest's_Bader_charge_e": 1.69, "cell's_moment_μB": 0, "atoms_within_3.6_Å_of_the_guest_xyz": "O 1.06 1.12 1.60; O -1.62 -0.10 1.53; O -1.66 1.84 -0.74; O -1.56 0.22 -2.81; Si -2.55 1.11 -1.90; Si 1.61 0.78 3.03"}, "cell 2": {"from_its_crystal_eV": -1.22, "film's_bonds_changed": {"broken": {"Si–C": 1, "Si–O": 1}, "made": {"Si–O": 1}}, "neighbours_Å": "O 2.17, O 2.75, O 2.81, Si 3.51", "guest's_Bader_charge_e": 1.69, "cell's_moment_μB": 0, "atoms_within_3.6_Å_of_the_guest_xyz": "O 2.06 0.41 -0.54; O 1.38 -0.53 2.31; O -0.65 1.06 2.51; O -0.80 -3.08 -1.02; Si 0.17 -0.09 3.39; Si -0.37 1.35 -3.22"}, "cell 3": {"from_its_crystal_eV": -2.56, "film's_bonds_changed": {"broken": {"Si–C": 2}}, "neighbours_Å": "O 2.56, C 2.62, O 2.65, O 2.69, O 2.72, C 2.86, O 2.87", "guest's_Bader_charge_e": 1.63, "cell's_moment_μB": 0, "highest_filled_level": {"over_the_film's_valence_edge_eV": 1.5, "share_on_the_guest": 0.04}, "atoms_within_3.6_Å_of_the_guest_xyz": "O 1.25 -0.66 2.14; C -0.24 2.27 1.29; O -1.10 -1.96 1.40; O 1.37 -2.31 0.07; O -1.66 1.85 -1.11; C -2.78 0.04 0.66; O -1.96 -0.61 -2.01; Si -2.76 0.59 -1.03; Si 1.78 -2.12 1.66; Si -1.52 2.90 0.20; O 2.32 2.36 -0.02; Si -2.74 -1.60 1.29; Si 1.37 3.01 1.19"}}}, "+2": {"mean_from_its_crystal_eV": {"r²SCAN": -2.42, "r²SCAN+rVV10": -2.67, "PBEsol": -2.35}, "mean_from_the_free_atom_eV": {"r²SCAN": -4.25, "r²SCAN+rVV10": -4.64, "PBEsol": -4.16, "HSE06": -4.06, "DD-PBE0": -4.36}, "r²SCAN_lowest_sites": {"cell 1": {"from_its_crystal_eV": -2.42, "charge_correction_in_that_eV": 1.56, "film's_bonds_changed": "none", "neighbours_Å": "O 2.45, O 2.53, O 2.60, O 2.81, O 2.97", "guest's_Bader_charge_e": 1.76, "cell's_moment_μB": 0, "atoms_within_3.6_Å_of_the_guest_xyz": "O 1.15 1.32 -1.72; O 2.26 -1.02 0.53; O -1.82 -1.73 -0.68; O -2.49 0.65 -1.15; O -0.03 2.95 -0.32; Si -3.11 -0.74 -0.50; O 2.77 1.47 0.80; O -3.01 -0.55 1.11; O -1.12 -0.39 -3.07; O 1.34 -3.01 -0.62; O -0.09 2.63 2.30; Si 1.07 2.99 -1.52; Si 3.40 0.01 1.12"}, "cell 2": {"from_its_crystal_eV": -2.03, "charge_correction_in_that_eV": 1.44, "film's_bonds_changed": "none", "neighbours_Å": "O 2.55, O 2.58, O 2.59, O 2.60, O 2.62, O 2.88, O 2.96", "guest's_Bader_charge_e": 1.73, "cell's_moment_μB": 0, "atoms_within_3.6_Å_of_the_guest_xyz": "O 0.78 1.80 -1.63; O -0.45 -1.40 -2.11; O -0.08 -2.59 0.10; O 2.18 -1.10 0.90; O 1.31 0.96 2.05; O -1.18 1.45 2.19; O -0.79 2.85 0.06; O 2.16 -1.85 -1.50; Si 0.08 0.99 3.15; Si -0.43 -2.93 -1.48; Si 2.57 -0.08 2.14; Si -0.30 3.08 -1.51; O 3.08 1.62 -0.62; O -0.14 -0.60 3.50; Si 2.38 1.65 -2.09"}, "cell 3": {"from_its_crystal_eV": -2.82, "charge_correction_in_that_eV": 1.45, "film's_bonds_changed": "none", "neighbours_Å": "O 2.61, O 2.70, O 2.71, O 2.77, O 2.82, O 3.04, O 3.11, O 3.18", "guest's_Bader_charge_e": 1.77, "cell's_moment_μB": 0, "atoms_within_3.6_Å_of_the_guest_xyz": "O -0.27 1.08 -2.36; O 1.82 1.50 -1.30; O -2.16 -0.73 -1.46; O 1.87 1.66 1.21; O -2.04 1.76 0.83; O -0.93 -0.85 2.77; O 2.28 -1.01 -1.85; O -0.06 -1.74 -2.66; O -0.82 3.01 -0.77; Si 2.27 2.53 -0.11; Si 1.26 1.46 -2.87; O 1.46 -0.05 3.14; Si -1.59 -1.24 -2.96"}}}}, "charges_with_no_value": {"+1": "In r²SCAN much of the spin lies in the film, away from the guest, in most or all of the cells."}, "run_times": ["the guest's starting places, by geometry alone, 3 runs: 10 to 11 s each on 4 vCPUs (AMD EPYC 9755).", "relaxations with a learned potential, and not DFT, 18 runs (117 atoms): 4 to 25 s each on one shared H100.", "relaxations at each charge, in r²SCAN at the searches' cutoff, in our DFT code, 3 runs (117 atoms): 43 to 75 s each on one H100.", "single points in r²SCAN, then r²SCAN+rVV10, then PBEsol, with the search for lower states, in our DFT code, 9 runs (116 to 117 atoms): 46 to 134 s each on 8 vCPUs (AMD EPYC, AMD EPYC 9755).", "single points in HSE06, then DD-PBE0, with the search for lower states, in our DFT code, 3 runs (116 atoms): 15 to 24 s each on one H200.", "single points in HSE06, then DD-PBE0, with the search for lower states, in our DFT code, 6 runs (117 atoms): 15 to 19 s each on one H100.", "relaxations of the film with the guest taken out, in r²SCAN at the searches' cutoff, in our DFT code, 3 runs (116 atoms): 106 to 125 s each on 4 vCPUs (AMD EPYC 9755).", "single points in r²SCAN, with the search for lower states, in our DFT code, 2 runs (116 atoms): 134 to 153 s each on 8 vCPUs (AMD EPYC 9755).", "the free atom in r²SCAN, in our DFT code (1 atoms): 42 s on 8 vCPUs (AMD EPYC).", "the free atom in r²SCAN+rVV10, in our DFT code (1 atoms): 44 s on 8 vCPUs (AMD EPYC).", "the free atom in PBEsol, in our DFT code (1 atoms): 8 s on 8 vCPUs (AMD EPYC).", "the free atom in HSE06, in our DFT code (1 atoms): 36 s on 8 vCPUs (AMD EPYC).", "the free atom in DD-PBE0, in our DFT code (1 atoms): 54 s on 8 vCPUs (AMD EPYC 9755).", "the guest's own crystal, relaxed in r²SCAN, in our DFT code (1 atoms): 41 s on 8 vCPUs (AMD EPYC).", "the guest's own crystal, relaxed in r²SCAN+rVV10, in our DFT code (1 atoms): 44 s on 8 vCPUs (AMD EPYC).", "the guest's own crystal, relaxed in PBEsol, in our DFT code (1 atoms): 12 s on 8 vCPUs (AMD EPYC)."]}